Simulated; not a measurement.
{"formula": "Ca3Mg5", "space_group": "Cmmm", "property": "optical response and colour of a metal", "method": {"name": "r²SCAN", "program": "dft", "known_error": "In our tests on 21 metals, its reflectance near 633 nm missed the measured one by 4 percentage points in the median, but by 19 to 28 in copper, TiN and AuAl₂, and in an earlier test by 38 in VN."}, "notes": ["The spectrum is that of independent particles, without local fields or spin–orbit coupling. The free electrons' damping isn't calculated, but taken as 0.1 eV. The transitions between bands are smeared by 0.1 eV, and their lifetimes, which would smooth peaks and dips, are left out.", "A reflectance is a flat surface's at normal incidence, and the colour is that of its mirror reflection in daylight. They and ε are means over polarisations. The film is free-standing and has that mean ε, and the sunlight is AM1.5G. The sphere is far smaller than the wavelength, and a value for a range is a mean over photon energy.", "The lowest plasmon is taken as the first energy at which ε₁ rises through zero with an ε₂ under 2, or under 5 if that zero is sharp. The strongest peak of energy loss can lie far higher. Over 8 eV ε₁ often grazes zero, so the plasmon can be many eV wide, and another zero could have counted. Its energy hasn't been tested against measurement."], "caution": "The crystal's structure or ground state is in some doubt; see the notes after the results.", "structure": {"cell": {"a": 7.98, "b": 10.914, "c": 5.343}, "sites": [["Ca", "2a", 0, 0, 0], ["Ca", "4j", 0, 0.2524, 0.5], ["Mg", "2b", 0.5, 0, 0], ["Mg", "4e", 0.25, 0.25, 0], ["Mg", "4h", 0.2643, 0, 0.5]], "relaxed_in": "r²SCAN", "starting_structure": "a calculated one from the Alexandria database"}, "values": {"unscreened_plasma_energy_of_free_electrons_eV": 4.87, "least_unscreened_plasma_energy_over_polarisations_eV": 4.5, "polarisation_of_plasmon_and_onset": "along a", "lowest_plasmon_eV": 9.96, "interband_onset_eV": null, "reflectance_percent": {"450 nm": 66, "550 nm": 70, "633 nm": 71, "650 nm": 72}, "permittivity_at_633_nm": {"ε1": -11, "ε2": 9.5}, "interband_ε2": {"0.5 eV": 87, "0.75 eV": 27, "1 eV": 19, "1.25 eV": 11, "1.5 eV": 11, "2 eV": 9.1, "3 eV": 4.8, "5 eV": 2.1}, "plasmonic_quality_−ε1/ε2_at_633_nm": 1.2, "colour_CIELAB": {"L*": 87, "a*": -1, "b*": 3, "C*": 3}, "sunlight_absorbed_by_an_opaque_piece_percent": 24, "daylight_through_a_10_nm_film_percent": 40, "width_of_hyperbolic_range_eV": 0.0, "absorption_of_a_small_sphere_in_water_um2_per_um3": {"400 to 700 nm": 29, "700 to 1350 nm": 4.6}, "mean_interband_ε2_from_800_to_2500_nm": 24}, "ground_state": {"method": "r²SCAN", "program": "dft", "energy_above_hull_meV_per_atom": 93, "magnetic_order": "none"}, "notes_on_the_results": {"notes": ["The free electrons' plasma energy is 4.87 eV (5.3 along a, 4.8 along b and 4.5 along c). The plasmon is given for light polarised along a, where the crystal conducts best. With the transitions between bands, the lowest plasmon lies at 9.96 eV, where that polarisation's ε₁ rises through zero and ε₂, with the free electrons' part, is 0.11.", "For light polarised along a, the ε₂ of the transitions between bands is already over 1 at 0.3 eV, the lowest energy that is looked at, so no onset is given. A clear window, in which it stays under 1 just above the plasmon, is looked for only where the plasmon lies under 5 eV.", "At 633 nm, depending on the polarisation, it reflects 73% along a, 69% along b and 71% along c, a contrast of 4 points.", "Between 0.5 and 5 eV, a small sphere of it in water absorbs with its most prominent peak at 4.23 eV, where its cross-section for each volume is 204 μm² per μm³ and ε is −3.2 + 2.0i for the polarisation that absorbs most. The sphere's plasmon needs ε₁ near −3.5 and a small ε₂.", "The remaining notes are on the crystal's structure and ground state.", "The crystal's relaxation moved far from the starting structure."]}, "run_times": {"this_property": ["r²SCAN single point with independent-particle optics (8 atoms, 256 k-points, 64-point k-mesh for the optics, 121 bands, k·p interpolation between the k-points): 1.7 min on 4 vCPUs (Intel Xeon)."]}}